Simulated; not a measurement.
{"material": "LaPdO3", "space_group": "Pnma (62)", "method": "Plane-wave PAW DFT in our DFT code, on a perfect, fully ordered crystal, which may really be disordered, or stable only at another pressure or temperature. The main method, r²SCAN, relaxed it at 0 K within its space group, and searched its primitive cell for a lower electronic or magnetic state. Its Fermi surface is in r²SCAN, PBEsol, LAK (the meta-GGA of Lebeda, Aschebrock and Kümmel), HSE06 and r²SCAN with spin–orbit coupling, all from that structure and any moments, with no further search. Spin–orbit coupling is left out unless it's named. The interpolated bands were cut into sheets at a row of energies, for a thermal mean at 295 K, and Chambers's formula was summed over the electrons' semiclassical orbits on them, without magnetic breakdown. Except in any section on phonons, the scattering isn't calculated. Every state is assumed to have either the same mean free path λ or the same relaxation time, whose size then cancels from the weak-field Hall coefficient. In r²SCAN, PBEsol, LAK, HSE06 and r²SCAN with spin–orbit coupling the sheets are the program's coarser ones, since the run with the usual ones failed. The Hall tensors for assumed scattering in r²SCAN, PBEsol, LAK, HSE06 and r²SCAN with spin–orbit coupling, at 295 K, and any bands' parts of them, come instead from further runs, in which our own code summed the weak-field limit of Chambers's formula over the sheets' triangles, with no orbits. Those sheets were cut at the usual accuracy, though in r²SCAN, PBEsol, LAK, HSE06 and r²SCAN with spin–orbit coupling without the program's optional refinement.", "definitions": "The Hall tensor R is that of E = (R B) × J, and is negative for electrons. Its mean is a third of its trace. The Hall density is 1/|eR|, from that mean, and counts the carriers only for a single round pocket. ρλ is the resistivity times an equal path, and its mean is that of the mean conductivity. The Hall mobility is the size of the mean R over the mean resistivity, so in an anisotropic metal it mixes directions. It's left out where the anisotropy is extreme, or puts it above the mobility for every choice of axes. The ballistic conductance is per area of the named plane. x lies along a, y in the plane of a and b, and z at right angles to both.", "tests": "Our tests, as shares of a Hall tensor's largest component (or of 0.5e-10 m³/C, if that is more), for assumed scattering: in the main method, finer meshes and sheets moved about 4,000 metals' tensors at 0 K by a median 0.3%, about one in 100 by over 10%, and the worst by 56%. Our own sum over the triangles stands in for the orbits where the usual sheets failed, where ρλ differs over tenfold between directions, or where the tensors at 0 and 295 K lie very far apart. In PBEsol, VASP with BoltzTraP2 repeated 131 cells of up to 8 atoms within a median 2.5% for equal paths and 5% for equal times, though a tenth were over about 20% off, and the worst 73%. The finer settings moved the mean transverse magnetoresistance at 100 T nm by a median 0.3% of itself and up to 20%, where it's over 0.001%. HSE06's k-mesh is twice as coarse as the others', and neither it nor the phonons' meshes were tested.", "lab_check": "Our Hall coefficients missed their lab check, which was fixed beforehand for equal paths. In 15 nonmagnetic compounds at room temperature, two of them silicides and none an aluminide, the main method's differed from the measured ones by a median 59%, with one sign wrong, and 5 of 14 elements' signs were wrong too. For equal times the compounds' differed by 57%, with no sign wrong. With the phonons' own scattering they differed by 39%, with no sign wrong, in the 14 that gave a value. Most of the measurements are of films or were read off figures, and three doubtful ones were left out. Other studies of three of our worst misses, which we looked for only afterwards, differ from those used by up to tenfold and lie nearer to ours, so these figures may overstate our errors up to twofold.", "doubts": ["Some of these results are doubtful; see the notes after them."], "with_the_phonons'_scattering": "Its phonons weren't calculated, so its stability is unchecked too.", "Hall_coefficient_at_295_K_for_assumed_scattering_1e-10_m3_C": {"r²SCAN": {"equal_mean_free_paths": {"field along a": -2.19, "field along b": 2.08, "field along c": -1.92, "mean": -0.674}, "equal_relaxation_times": {"field along a": -0.473, "field along b": 2.31, "field along c": 0.169, "mean": 0.668}}, "PBEsol": {"equal_mean_free_paths": {"field along a": -2.43, "field along b": 2.06, "field along c": -2.24, "mean": -0.871}, "equal_relaxation_times": {"field along a": 0.029, "field along b": 2.5, "field along c": 0.773, "mean": 1.1}}, "LAK": {"equal_mean_free_paths": {"field along a": -2.07, "field along b": 2.08, "field along c": -1.75, "mean": -0.58}, "equal_relaxation_times": {"field along a": -0.691, "field along b": 2.24, "field along c": -0.089, "mean": 0.486}}, "HSE06": {"equal_mean_free_paths": {"field along a": -4.46, "field along b": 2.43, "field along c": -3.51, "mean": -1.84}, "equal_relaxation_times": {"field along a": -2.03, "field along b": 2.85, "field along c": -1.19, "mean": -0.122}}, "r²SCAN with spin–orbit coupling": {"equal_mean_free_paths": {"field along a": -2.01, "field along b": 2.01, "field along c": -1.67, "mean": -0.557}, "equal_relaxation_times": {"field along a": -0.399, "field along b": 2.37, "field along c": 0.298, "mean": 0.757}}}, "its_mean_for_equal_paths": {"sign": "All 5 methods with a value have it negative, though they share that assumption.", "range_across_methods_1e-10_m3_C": 1.28, "as_percent_of_their_mean_size": 140.0, "equal_times_give_the_opposite_sign_in": ["r²SCAN", "PBEsol", "LAK", "r²SCAN with spin–orbit coupling"]}, "from_that_mean": {"HSE06": {"sign": "as of electrons", "Hall_density_1e22_per_cm3": 3.38, "Hall_density_per_atom": 0.44, "Hall_mobility_for_each_nm_of_path_cm2_V_s": 0.956}}, "by_band_in_r²SCAN_for_equal_paths": {"about": "The bands near the Fermi level, upwards in energy, but for those with next to no part. Two that a screw axis sticks together on a face of the zone count as one.", "bands": [{"percent_of_the_conductivity": 51.3, "part_of_the_mean_Hall_coefficient_1e-10_m3_C": 3.45}, {"percent_of_the_conductivity": 48.7, "part_of_the_mean_Hall_coefficient_1e-10_m3_C": -4.12}]}, "magnetoresistance": {"about": "The rise of the resistivity in a field, in % and to no finer than 0.001, for equal paths. It depends only on the field times the path. A mean is over fields and currents along x, y and z. These values have no lab check.", "transverse_mean": {"r²SCAN": {"100 T nm": 1.5, "1000 T nm": 37.0}, "PBEsol": {"100 T nm": 1.6, "1000 T nm": 38.0}, "LAK": {"100 T nm": 1.5, "1000 T nm": 37.0}, "HSE06": {"100 T nm": 1.3, "1000 T nm": 35.0}, "r²SCAN with spin–orbit coupling": {"100 T nm": 2.5, "1000 T nm": 50.0}}, "longitudinal_mean": {"r²SCAN": {"100 T nm": 1.1, "1000 T nm": 18.0}, "PBEsol": {"100 T nm": 1.2, "1000 T nm": 19.0}, "LAK": {"100 T nm": 1.1, "1000 T nm": 17.0}, "HSE06": {"100 T nm": 0.87, "1000 T nm": 13.0}, "r²SCAN with spin–orbit coupling": {"100 T nm": 1.1, "1000 T nm": 13.0}}, "in_r²SCAN_at_100_T_nm": {"field along x": {"current along x": 0.52, "current along y": 0.97, "current along z": 0.74}, "field along y": {"current along x": 2.6, "current along y": 2.2, "current along z": 2.8}, "field along z": {"current along x": 0.73, "current along y": 1.1, "current along z": 0.69}}}, "Fermi_surface": {"r²SCAN": {"rho_lambda_1e-16_ohm_m2": {"along a": 13.7, "along b": 45.5, "along c": 15.3, "mean": 18.7}, "mean_speed_1e5_m_s": 4.25, "ballistic_conductance_1e15_S_m2": {"(001)": 0.484, "(100)": 0.515, "(010)": 0.223, "(110)": 0.427, "(101)": 0.424, "(011)": 0.408, "(111)": 0.413}}, "PBEsol": {"rho_lambda_1e-16_ohm_m2": {"along a": 13.8, "along b": 47.6, "along c": 15.3, "mean": 18.9}, "mean_speed_1e5_m_s": 3.54, "ballistic_conductance_1e15_S_m2": {"(001)": 0.48, "(100)": 0.508, "(010)": 0.218, "(110)": 0.422, "(101)": 0.422, "(011)": 0.403, "(111)": 0.409}}, "LAK": {"rho_lambda_1e-16_ohm_m2": {"along a": 13.7, "along b": 43.8, "along c": 15.3, "mean": 18.6}, "mean_speed_1e5_m_s": 4.54, "ballistic_conductance_1e15_S_m2": {"(001)": 0.484, "(100)": 0.515, "(010)": 0.227, "(110)": 0.428, "(101)": 0.425, "(011)": 0.408, "(111)": 0.415}}, "HSE06": {"rho_lambda_1e-16_ohm_m2": {"along a": 13.4, "along b": 63.6, "along c": 15.3, "mean": 19.3}, "mean_speed_1e5_m_s": 6.51, "ballistic_conductance_1e15_S_m2": {"(001)": 0.477, "(100)": 0.513, "(010)": 0.174, "(110)": 0.423, "(101)": 0.417, "(011)": 0.4, "(111)": 0.398}}, "r²SCAN with spin–orbit coupling": {"rho_lambda_1e-16_ohm_m2": {"along a": 13.8, "along b": 45.3, "along c": 15.4, "mean": 18.8}, "mean_speed_1e5_m_s": 4.23, "ballistic_conductance_1e15_S_m2": {"(001)": 0.48, "(100)": 0.51, "(010)": 0.221, "(110)": 0.424, "(101)": 0.422, "(011)": 0.405, "(111)": 0.411}}}, "at_0_K": {"Hall_coefficient_1e-10_m3_C": {"r²SCAN": {"equal_mean_free_paths": {"field along a": -2.21, "field along b": 2.12, "field along c": -1.94, "mean": -0.676}, "equal_relaxation_times": {"field along a": -0.523, "field along b": 2.28, "field along c": 0.113, "mean": 0.623}}}, "largest_change_of_a_component_with_finer_meshes_and_sheets_in_r²SCAN": {"equal_mean_free_paths": {"1e-10_m3_C": 0.011, "percent_of_the_largest_component": 0.5}, "equal_relaxation_times": {"1e-10_m3_C": 0.007, "percent_of_the_largest_component": 0.3}}}, "copper_calculated_likewise": {"Hall_coefficient_at_295_K_1e-10_m3_C": {"with_the_phonons'_scattering": {"r²SCAN": -0.399, "PBEsol": -0.389, "RPBE": -0.477}, "equal_mean_free_paths": {"r²SCAN": -0.357, "PBEsol": -0.358, "LAK": -0.35, "HSE06": -0.375}, "equal_relaxation_times": {"r²SCAN": -0.452, "PBEsol": -0.453, "LAK": -0.444, "HSE06": -0.472}}, "transverse_magnetoresistance_at_100_T_nm_percent": {"r²SCAN": 0.027, "PBEsol": 0.027, "LAK": 0.027, "HSE06": 0.028}}, "structure_in_r²SCAN": {"conventional_cell": {"lengths_A": [5.9069, 7.83, 5.6237], "angles_deg": [90.0, 90.0, 90.0]}, "primitive_vectors_A": [[5.9069, 0.0, 0.0], [0.0, 7.83, 0.0], [0.0, 0.0, 5.6237]], "fractional_sites": [["La", 0.0628, 0.25, 0.4835], ["La", 0.4372, 0.75, 0.9835], ["La", 0.9372, 0.75, 0.5165], ["La", 0.5628, 0.25, 0.0165], ["Pd", 0.0, 0.0, 0.0], ["Pd", 0.5, 0.0, 0.5], ["Pd", 0.0, 0.5, 0.0], ["Pd", 0.5, 0.5, 0.5], ["O", 0.4673, 0.25, 0.6009], ["O", 0.0327, 0.75, 0.1009], ["O", 0.5327, 0.75, 0.3991], ["O", 0.9673, 0.25, 0.8991], ["O", 0.2032, 0.5485, 0.6997], ["O", 0.2968, 0.4515, 0.1997], ["O", 0.7968, 0.0485, 0.3003], ["O", 0.7032, 0.9515, 0.8003], ["O", 0.7968, 0.4515, 0.3003], ["O", 0.7032, 0.5485, 0.8003], ["O", 0.2032, 0.9515, 0.6997], ["O", 0.2968, 0.0485, 0.1997]]}, "notes_on_the_results": {"doubts": ["In HSE06 the program warned of a possible lower state, with a gap or unpaired spins, though true metals can get that warning too. None was searched for.", "The mean Hall coefficient's sign depends on the scattering: r²SCAN's for equal paths is the opposite of that for equal times, and so may be wrong.", "In r²SCAN its bands' parts of the mean Hall coefficient for equal paths nearly cancel, so unequal scattering could change even its sign.", "In r²SCAN its ρλ differs 3.3-fold between directions, so a polycrystal's Hall coefficient can lie far from this mean."]}, "run_times": ["r²SCAN relaxation of the crystal, with a search for lower electronic states, in our DFT code (20 atoms): 803 s on 32 vCPUs (Intel Xeon).", "r²SCAN Fermi sheets at 295 K, with their orbits in a magnetic field, in our DFT code, in which at least one calculation stopped for want of memory: 456 s on 16 vCPUs (Intel Xeon).", "r²SCAN Fermi sheets at 295 K, with their orbits in a magnetic field, in our DFT code (20 atoms): 94 s on 16 vCPUs (Intel Xeon).", "r²SCAN Fermi sheets at 0 K, with their orbits in a magnetic field, in our DFT code, 2 runs (20 atoms): 60 to 462 s each on 16 vCPUs (AMD EPYC, Intel Xeon).", "PBEsol Fermi sheets at 295 K, with their orbits in a magnetic field, in our DFT code, in which at least one calculation stopped for want of memory: 193 s on 16 vCPUs (AMD EPYC).", "PBEsol Fermi sheets at 295 K, with their orbits in a magnetic field, in our DFT code (20 atoms): 95 s on 16 vCPUs (Intel Xeon).", "LAK Fermi sheets at 295 K, with their orbits in a magnetic field, in our DFT code, in which at least one calculation stopped for want of memory: 262 s on 16 vCPUs (Intel Xeon).", "LAK Fermi sheets at 295 K, with their orbits in a magnetic field, in our DFT code (20 atoms): 71 s on 16 vCPUs (AMD EPYC).", "HSE06 Fermi sheets at 295 K, with their orbits in a magnetic field, in our DFT code, in which at least one calculation stopped for want of memory: 1,132 s on 16 vCPUs (Intel Xeon).", "HSE06 Fermi sheets at 295 K, with their orbits in a magnetic field, in our DFT code (20 atoms): 340 s on 16 vCPUs (Intel Xeon).", "r²SCAN with spin–orbit coupling Fermi sheets at 295 K, with their orbits in a magnetic field, in our DFT code, in which at least one calculation stopped for want of memory: 1,869 s on 16 vCPUs (Intel Xeon).", "r²SCAN with spin–orbit coupling Fermi sheets at 295 K, with their orbits in a magnetic field, in our DFT code (20 atoms): 212 s on 16 vCPUs (AMD EPYC).", "r²SCAN Fermi sheets at 295 K, for the sum over their triangles, in our DFT code (20 atoms): 71 s on 16 vCPUs (AMD EPYC).", "PBEsol Fermi sheets at 295 K, for the sum over their triangles, in our DFT code (20 atoms): 54 s on 16 vCPUs (AMD EPYC).", "LAK Fermi sheets at 295 K, for the sum over their triangles, in our DFT code (20 atoms): 52 s on 16 vCPUs (AMD EPYC).", "HSE06 Fermi sheets at 295 K, for the sum over their triangles, in our DFT code (20 atoms): 316 s on 16 vCPUs (AMD EPYC).", "r²SCAN with spin–orbit coupling Fermi sheets at 295 K, for the sum over their triangles, in our DFT code (20 atoms): 244 s on 16 vCPUs (AMD EPYC)."]}